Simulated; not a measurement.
{"formula": "MnPd4Al", "space_group": "Cmmm", "property": "magnetic ground state among collinear orders", "method": {"name": "r²SCAN", "program": "dft", "known_error": "On metals of V to Ni other than oxides and halides in our tests, it told rightly whether a magnet has a net moment or is an antiferromagnet in 82 of 96, made strong magnets' net moments 14% too large on average, and gave moments to 13 of 22 that have no magnetic order. Its competing phases and elements may have used any of our builds. Put on one zero, their energies agreed within 0.13 meV per atom in nine of ten, but about one magnetic run in fifty ended in another state."}, "notes": ["The moments are spins alone, and a site's is that within a sphere whose radius is about 0.4 of its atom's shortest bond.", "A label such as Pd1 counts that element's sites, in the structure's order.", "Plain r²SCAN's moments in the antiferromagnetic metals that we tested were about right where the measured ones are large, but 1 to 2 μB too high where those are about 2 μB or less. Plain r²SCAN also gives moments, small or large, to many metals that have no magnetic order."], "caution": "Some of these results are doubtful; see the notes after them.", "structure": {"cell": {"a": 4.131, "b": 10.285, "c": 4.125}, "sites": [["Mn", "2a", 0, 0, 0], ["Pd", "4i", 0, 0.346, 0], ["Pd", "4j", 0, 0.1548, 0.5], ["Al", "2c", 0.5, 0, 0.5]], "relaxed_in": "r²SCAN", "starting_structure": "a calculated one from the Alexandria database"}, "values": {"magnetic_order": "antiferromagnetic", "kind_of_order_is_decided_in_this_method": true, "net_moment_μB_per_formula_unit": 0.0, "site_moments_μB": {"Mn": [4.02, -4.02], "Pd1": [0.12, -0.12], "Pd2": [0.13, -0.13, 0.0], "Al": [0.04, -0.04, 0.0]}, "list_of_orders": [{"order": "the ground state's order (spins opposed in 1/4 of the Mn–Mn pairs at 4.13 Å and none at 5.53 Å)", "energy_meV_per_magnetic_atom": -21}, {"order": "spins opposed in half of the Mn–Mn pairs at 4.13 Å and none at 5.53 Å", "energy_meV_per_magnetic_atom": -2.8}, {"order": "spins opposed in none of the Mn–Mn pairs at 4.13 Å and all at 5.53 Å", "energy_meV_per_magnetic_atom": -2.7}, {"order": "parallel spins", "energy_meV_per_magnetic_atom": 0}, {"order": "spins opposed in all of the Mn–Mn pairs at 4.13 Å and half at 5.53 Å", "energy_meV_per_magnetic_atom": 32}]}, "ground_state": {"method": "r²SCAN", "program": "dft", "energy_above_hull_meV_per_atom": 32}, "notes_on_the_results": {"notes": ["By their coarse meshes of k-points, the list's energies can be several meV off.", "Spins are opposed in 1/4 of the Mn–Mn pairs at 4.13 Å and in none at 5.54 Å. The spins form (001) layers 4.1 Å apart, two up and two down.", "This is the lowest state found from nine collinear starts. The list's distances and energies, per Mn, are from rougher runs with fewer k-points, on the structure relaxed from parallel spins. With the two compared states relaxed and with the full k-points, this state lies 22 meV per Mn below parallel spins. The list leaves out further states, from +1.4 up."]}}